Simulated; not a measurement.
{"formula": "BaTi4Se8", "space_group": "R-3m", "property": "orbital make-up of the electronic states", "method": {"name": "r²SCAN+rVV10, with Löwdin's projections of the states", "program": "our DFT code", "known_error": "In our tests on 61 crystals, our DFT code and VASP agreed within 0.05 eV on a centre and 1 point on a share nine times in ten, but another choice of orbitals often changes a share by 10 to 60% of itself, and typically moves a centre by 0.1 eV, or by 0.3 for an early metal's d and 0.7 for a metal's p."}, "notes": ["Our DFT code projects the states on free atoms' orbitals, made orthogonal by Löwdin's method, and our own script averages over energy, so counts and shares are approximate.", "A shell's centre is the mean energy of the middle 80% of its filled states, over all its element's atoms, and its marks are the means around their 10% and 90% points. Its count includes its share of the bonds, so a formally empty shell has one too.", "Energies are from the Fermi level, and states are counted down to −17 eV. A shell may have gaps between its marks, so its centre is a mean and needn't be a level. Weight in a distant band can pull a mark far out, and the centre too.", "Densities of states are of both spins, and are converged to about 5%, except beside narrow peaks and in dips. Those at the Fermi level are averaged over about 0.1 eV, so beside a steep edge they take in its tail.", "The rest of the states lies in shells that aren't named, such as most elements' outer s, or in no orbital, as between the atoms. Most metals' empty p shells aren't projected on, so their neighbours' counts and shares take in part of that weight.", "The empty d shell of Ba is projected on for the shares, and not for the counts.", "The d shell of Ba is wide enough to take in part of the neighbours' states, so its weight at the Fermi level can be too high.", "These states are calculated without spin–orbit coupling, which would split Ba 5p and Se 4p.", "The remaining notes are on the crystal's structure and ground state.", "Without a U, r²SCAN+rVV10 can turn an insulating sulfide or selenide with moments into a metal, as r²SCAN did GaV₄S₈ in our tests, though most such metals had no gap in HSE06 either."], "caution": "The crystal's structure or ground state is in some doubt; see the notes after the results.", "values": {"filled_shells": {"Ba 5p": {"electrons_per_atom": 6.0, "centre_eV": -13.99, "lower_mark_eV": -14.7, "upper_mark_eV": -13.0}, "Ti 3d": {"electrons_per_atom": 2.7, "centre_eV": -3.04, "lower_mark_eV": null, "upper_mark_eV": -0.4}, "Se 4p": {"electrons_per_atom": 4.7, "centre_eV": -3.41, "lower_mark_eV": -5.0, "upper_mark_eV": -1.8}}, "states_at_the_fermi_level_per_eV_per_atom": 0.55, "mean_states_per_eV_per_atom_in_ranges_from_the_fermi_level": {"−1.5 to 0 eV": 0.18, "−0.3 to 0 eV": 0.33, "0 to 0.3 eV": 0.59, "0 to 1.5 eV": 0.97}, "shares_at_the_fermi_level_percent": {"Ti 3d": 84, "Se 4p": 11, "Ba 5d": 1, "the rest": 3}, "states_at_the_fermi_level_per_eV_per_atom_of_its_element": {"Ba 5d": 0.091, "Ti 3d": 1.51, "Se 4p": 0.1}}, "structure": {"cell": {"a": 7.211, "c": 23.406}, "sites": [["Ba", "3a", 0, 0, 0], ["Ti", "3b", 0, 0, 0.5], ["Ti", "9d", 0.5, 0, 0.5], ["Se", "6c", 0, 0, 0.2311], ["Se", "18h", 0.1641, 0.8359, 0.5646]], "relaxed_in": "r²SCAN+rVV10", "starting_structure": "a calculated one from the Alexandria database"}, "ground_state": {"method": "r²SCAN+rVV10", "program": "our DFT code", "energy_above_hull_meV_per_atom": 22, "magnetic_order": "ferromagnetic", "kind_of_order_is_decided_in_this_method": false}, "notes_on_the_results": {"notes": ["Part of Ti 3d lies far down, among the s bands, which pull its lower mark down to −7.0 eV, so that isn't given as a value.", "Within 1.5 eV of the Fermi level the density of states, per eV and atom and averaged over about 0.1 eV, is highest (1.61) at +0.75 eV. Within 1.5 eV of the Fermi level it is lowest (0.086) at −0.75 eV.", "The remaining notes are on the crystal's structure and ground state.", "The magnetic order is undecided, since the lowest states are too close to rank with confidence. DFT often gives a metal weak moments that the real one lacks, so this one's may not be real."]}, "run_times": {"this_property": ["Our DFT code, r²SCAN+rVV10 single point with density of states, 2 runs (13 atoms, 6×6×6 k-mesh, 11×11×11 k-mesh for the density of states, spin-polarised): 88 s to 1.7 min each on 16 vCPUs (AMD EPYC).", "Of these, the runs added for the analysis of the shells (methods run: r²SCAN+rVV10) used 27 vCPU-minutes.", "Of these, the runs added for the analysis of the Fermi level (methods run: r²SCAN+rVV10) used 23 vCPU-minutes.", "A calculation may also rest on runs that weren't added for it."]}}